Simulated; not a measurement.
{"formula": "Mg2TiO4", "space_group": "Fd-3m", "property": "point defect", "of": {"defect": "Al on Ti's site"}, "method": {"name": "HSE06 supercell at one k-point, with the atoms held where r²SCAN left them after a search in PBEsol, and corrected for its size", "program": "VASP 6.6.1, with our DFT code for the band gap and the permittivities, and pydefect 0.10.1 for the correction", "known_error": "Only two deep acceptors' levels were checked, which were 0.06 and 0.13 eV deeper than measured; it binds localised holes less deeply than our study in r²SCAN, by up to 2 eV in the widest gaps."}, "notes": ["Only the nearest neighbours are listed, so longer bonds may be left out.", "In such a compound of Ti, HSE06's gap may be too wide as well as too narrow, and the levels' depths err with it.", "The remaining notes are on the crystal's structure and ground state.", "In a wide-gap oxide of Ti, V, Nb, Ta, Mo or W, the gap in r²SCAN is typically 0 to 15% below the measured edge of absorption, by our tests."], "caution": "Some of these results are doubtful; see the notes after them.", "values": {"host_band_gap_eV": 6.3, "stable_charges": [0, -1], "further_charges_may_be_stable": true, "transition_levels": [{"charges": "0/-1", "above_valence_band_eV": 1.16, "below_conduction_band_eV": 5.14}]}, "structure": {"origin_choice": 2, "cell": {"a": 8.378}, "sites": [["Mg", "16c", 0, 0, 0], ["Ti", "8b", 0.375, 0.375, 0.375], ["O", "32e", 0.2482, 0.2482, 0.2482]], "relaxed_in": "r²SCAN", "starting_structure": "a calculated one from the Open Quantum Materials Database"}, "ground_state": {"method": "r²SCAN", "program": "our DFT code", "energy_above_hull_meV_per_atom": 0, "magnetic_order": "none"}, "notes_on_the_results": {"notes": ["Charges from +3 to −1 were calculated, in a supercell of 84 atoms whose images lie 10.3 Å apart. There, at one mean-value k-point, away from Γ, VASP relaxed 19 defect structures with PBEsol, and then, with r²SCAN, the best at each charge that the defect held. A relaxation stops, often at its first step in the second functional, once it is predicted to gain under 4 meV more in the first or 8 meV in the second, and that gain is counted. One that runs out of steps may have up to 50 meV left. The size correction (after Kumagai and Oba) uses a static permittivity of 9.6.", "VASP then ran HSE06 on two of the defect's structures and on the perfect cell, with the atoms held. Those are the states that were stable in r²SCAN or might become so, and the hybrid hasn't tested any other charge. The valence-band top is the perfect cell's highest level, moved by r²SCAN's step from its k-point to the true top, and the gap of 6.3 eV is HSE06's by our DFT code.", "As the Fermi level rises through the gap, the defect's charge goes from 0 to −1. (0/−1) lies 1.16 eV above the valence-band top and 5.14 eV below the conduction-band bottom. No positive state was found to be stable in the gap (but no starting structure put a second hole into the first one's distortion).", "Counting from the valence-band top, the study from r²SCAN's energies, in the same gap, has (0/−1) at 1.87 eV. That study's energy at a charge of 0 isn't plain r²SCAN's, whose self-interaction tends to spread a carrier. The trapped hole's energy is taken from its orbital, as calculated in the same structure without that carrier.", "At a charge of −1, it has 4 O at 1.82 Å, where Ti had 4 O at 1.84 Å. At a charge of 0, with one unpaired electron and 77% of the atoms' spin on one O, it has 4 O at 1.77 to 1.90 Å, where Ti had 4 O at 1.84 Å.", "With self-interaction taken out, the study in r²SCAN traps a hole 1.87 eV from the valence-band top, at a charge of 0. Methods can differ by half an eV or more on such a carrier, even on one structure.", "At a charge of +3, r²SCAN's own state would be stable. It is left out, since this method can't put a further hole's energy on the same footing as the trapped first one's, so the defect may well turn positive."]}, "run_times": {"this_property": ["Our DFT code, r²SCAN single point (14 atoms, 4×4×4 k-mesh): 5 s on 4 vCPUs (AMD EPYC).", "Our DFT code, HSE06 single point with band energies (14 atoms, 4×4×4 k-mesh, bands at 1 k-point): 31 s on 16 vCPUs (AMD EPYC).", "Our DFT code, r²SCAN single point with band energies (14 atoms, 5×5×5 k-mesh, bands at 4 k-points): 9 s on 4 vCPUs (AMD EPYC).", "Our DFT code, r²SCAN DFPT Γ-point phonons, permittivity and Born charges with their ground state (14 atoms, 4×4×4 k-mesh, further k-points of its own for the field's response): 22 s on 16 vCPUs (AMD EPYC).", "pydefect, finite-size charge corrections, 27 runs: 2 to 4 s each on 4 vCPUs (AMD EPYC), summing to 71 s.", "Its runs, timed or not, include those on the perfect crystal, and the semilocal search for the defect's structures."]}}